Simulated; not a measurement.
{"formula": "PbSn3Te4", "space_group": "Pm-3m", "property": "Seebeck coefficient against doping and temperature", "of": {"carriers": "electrons"}, "method": {"name": "Boltzmann equation at a constant relaxation time, on r²SCAN's bands with spin–orbit coupling and without rVV10", "program": "The DFT code and BoltzTraP2 26.3.1", "known_error": "In our tests on six undoped semimetals at 300 K, it had the wrong sign in four, and missed the measured coefficients by 9 to 177 μV/K. In later tests with the DFT code on ScAs and WSi₂, whose bands overlap by over 1 eV, it had the right signs, and missed their small coefficients by up to 7 μV/K. Our only test on a doped crystal whose bands overlap by over 0.1 eV in r²SCAN was Cu₃SbSe₄, which is really a semiconductor, and there it missed measured coefficients by up to 340 μV/K."}, "notes": ["Each mass is that of one parabolic band with as many electrons and the same conductivity or Seebeck coefficient. Those are of the electrons alone, and count the undoped crystal's own among them.", "While one sign of carrier conducts, the coefficient depends on how the relaxation time changes with energy, and not on its length. The second set of values has scattering in proportion to the density of states, which in doped crystals missed measurements by more, nearly always falling short, and sometimes had the wrong sign. Among undoped semimetals it had the measured sign in CoSi, NbP, NbAs, TaAs and ScAs, but on r²SCAN's bands not in Fe₂VAl.", "Doping only moves the Fermi level in the static crystal's bands, which is crude at 10²¹ per cm³. Phonon drag and polarons are left out, and whether the crystal can be so doped or so heated isn't calculated.", "The remaining notes are on the crystal's structure and ground state.", "Without spin–orbit coupling, the gap in r²SCAN+rVV10 of a compound of Pb, Bi or Po can be far wider than the real one, as it is in PbTe and Bi₂Te₃."], "caution": "Some of these results are doubtful; see the notes after them.", "structure": {"cell": {"a": 6.375}, "sites": [["Pb", "1a", 0, 0, 0], ["Sn", "3c", 0, 0.5, 0.5], ["Te", "1b", 0.5, 0.5, 0.5], ["Te", "3d", 0.5, 0, 0]], "relaxed_in": "r²SCAN+rVV10", "starting_structure": "an ordered model of a disordered alloy, made by putting other elements into a structure from the Materials Project or the Crystallography Open Database and relaxing it with the learned potential PET-OMat"}, "values": {"net_doping_per_cm3": [1e+18, 1e+19, 1e+20, 1e+21], "seebeck_coefficient_microvolt_per_K": {"300 K": [-5, -31, -45, -48], "600 K": [54, 20, -98, -94], "900 K": [94, 70, -111, -133]}, "seebeck_coefficient_with_scattering_by_density_of_states_microvolt_per_K": {"300 K": [48, 61, 7, -5], "600 K": [27, 35, 21, -10], "900 K": [26, 29, 34, -11]}, "conductivity_over_relaxation_time_1e18_per_ohm_m_s": {"300 K": [3.5, 3.8, 8.8, 75], "600 K": [5.3, 5.2, 9.3, 74], "900 K": [9.1, 8.8, 11, 73]}, "undoped_seebeck_coefficient_microvolt_per_K": {"300 K": 0, "600 K": 58, "900 K": 97}, "undoped_seebeck_coefficient_with_scattering_by_density_of_states_microvolt_per_K": {"300 K": 44, "600 K": 26, "900 K": 26}, "undoped_conductivity_over_relaxation_time_1e18_per_ohm_m_s": {"300 K": 3.5, "600 K": 5.4, "900 K": 9.2}, "undoped_carriers_of_each_sign_per_cm3": {"300 K": 5.9e+18, "600 K": 1.4e+19, "900 K": 3.1e+19}, "fermi_level_above_the_conduction_band_bottom_eV": {"300 K": [0.01, 0.03, 0.2, 0.5], "600 K": [0.0, 0.02, 0.17, 0.48], "900 K": [0.01, 0.02, 0.14, 0.45]}, "conductivity_mass_in_electron_masses": {"300 K": [0.17, 0.18, 0.32, 0.38], "600 K": [0.23, 0.24, 0.32, 0.38], "900 K": [0.29, 0.29, 0.33, 0.38]}, "seebeck_mass_in_electron_masses": {"300 K": [0.32, 0.3, 0.33, 1.6], "600 K": [0.3, 0.3, 0.45, 1.7], "900 K": [0.46, 0.47, 0.65, 1.7]}, "highest_power_factor_over_relaxation_time_1e10_W_per_m_K2_s": {"300 K": 17, "600 K": 66, "900 K": 130}, "doping_at_that_power_factor_per_cm3": {"300 K": 1e+21, "600 K": 1e+21, "900 K": 1e+21}, "seebeck_coefficient_at_that_power_factor_microvolt_per_K": {"300 K": -48, "600 K": -94, "900 K": -133}, "with_a_coefficient_of_at_least_100_microvolt_per_K": {"highest_power_factor_over_relaxation_time_1e10_W_per_m_K2_s": {"600 K": 54}, "doping_at_that_power_factor_per_cm3": {"600 K": 7e+20}, "seebeck_coefficient_at_that_power_factor_microvolt_per_K": {"600 K": -100}}, "overlap_of_these_bands_eV": 0.14}, "ground_state": {"method": "r²SCAN+rVV10", "program": "dft", "energy_above_hull_meV_per_atom": 5, "magnetic_order": "none"}, "notes_on_the_results": {"notes": ["The undoped crystal's own electrons and holes change the coefficient by 10 μV/K or more up to 10¹⁹ per cm³ at 300 K, up to 10²⁰ at 600 K and up to 10²⁰ at 900 K, and the second set's often at heavier doping and lower temperature too. Those values, of which some even have their sign reversed, hang on the overlap, and on giving electrons and holes the same relaxation time. r²SCAN can close a real gap. HSE06 gives these bands no gap.", "The bands have an overlap of 0.14 eV, against a gap of 0.11 eV without spin–orbit coupling. A narrow gap or an overlap can change much with the method, and these results with it.", "Within 0.3 eV of their bottom, the conduction bands have minima at a point near k = (0.45, 0.45, 0.45) (8 valleys), at R (one valley, shared by 2 bands, 0.25 eV higher) and at R (one valley, 0.27 eV higher). Here k is in the reciprocal axes of the conventional cell. Valleys with a barrier of under 15 meV between them count as one. Where two bands cross, the interpolation can make the crossing look like a valley.", "The sums count the calculated bands' states within 1.2 eV of the band edges, with BoltzTraP2's limit on the Fermi function's argument (fd._FD_XMAX) set to 60. For the second set, our script finds the mean squared velocity at each energy in bins of 0.005 meV, on up to eight randomly shifted k-meshes. Some of the higher conduction bands in that range were left out, which can make the values at 900 K slightly off.", "BoltzTraP2 interpolated the bands from 141 k-points that symmetry leaves distinct, and misses further points near the edges by about 4 meV. As a check, the sums were repeated with those further points in the interpolation, and on a coarser mesh of the interpolated bands, each time with other random shifts. That changes the given tables of Seebeck coefficients and conductivities by 3% or less, with a coefficient's size taken as at least 86 μV/K and at most 500.", "The undoped values hang on the overlap, and the coefficient above all on the assumption that electrons and holes have the same relaxation time.", "The highest power factor is sought among the dopings of 10¹⁷ to 10²¹ per cm³ that give the coefficient the carriers' own sign, and leave the Fermi level within 0.5 eV of the overlap. At 300, 600 and 900 K it is still rising at one of those limits. At 300 and 600 K its coefficient is under 100 μV/K in size, so the carriers' own conduction of heat would leave a poor thermoelectric."]}, "run_times": {"this_property": ["r²SCAN single point, 2 runs (8 atoms): 4 s (32 k-points) and 5 s (128 k-points) on 4 vCPUs (AMD EPYC).", "r²SCAN single point with band energies, 4 runs (8 atoms, 5×5×5 k-mesh): from 5 s (bands at 9 k-points) to 9 s (bands at 36 k-points) on 4 vCPUs (AMD EPYC), summing to 26 s.", "r²SCAN+SOC single point with band energies, 4 runs (8 atoms, 5×5×5 k-mesh): from 6 s (bands at 14 k-points) to 17 s (bands at 59 k-points) on 16 vCPUs (AMD EPYC), summing to 52 s.", "BoltzTraP2, band interpolation and Boltzmann transport, 3 runs (8 atoms, 12 bands): from 15 s (165 irreducible k-points) to 32 s (141 irreducible k-points) on 4 vCPUs (AMD EPYC), summing to 62 s.", "BoltzTraP2, band interpolation and search for valleys (8 atoms, 12 bands, 141 irreducible k-points): 5 s on 4 vCPUs (AMD EPYC).", "Together these used 21 vCPU-minutes."]}}